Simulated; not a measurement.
{"formula": "ScVO4", "space_group": "I4_1/a", "property": "quasiparticle band gap", "method": {"name": "G₀W₀ from r²SCAN with the DFT code's correction for the incomplete basis, without phonons or spin–orbit coupling", "program": "The DFT code, with the basis correction from", "known_error": "In our tests on 28 compounds of Ti, V or Cr, G₀W₀ from r²SCAN with the basis correction and the self-energy's diagonal alone missed 9 measured band gaps by 0.3 eV on average (by 6% in the median) and by 0.9 at worst, and was too wide in 7 and too narrow in 2. It lay from 0.27 eV below to 2.61 eV above the 19 measured optical gaps, which excitons can lower, and differed from them by 32% in the median. Spin–orbit coupling was included in 24 of those tests."}, "notes": ["Excitons absorb light below this gap: by some tens of meV in a covalent semiconductor, by up to several tenths of an eV in an oxide, and by 1 to 4 eV where molecular ions or separate groups, such as NO₂⁻ or VO₄³⁻, hold them.", "Coordinates of k are in the reciprocal axes of the conventional cell."], "structure": {"origin_choice": 2, "cell": {"a": 4.851, "c": 10.621}, "sites": [["Sc", "4a", 0, 0.25, 0.125], ["V", "4b", 0, 0.25, 0.625], ["O", "16f", 0.1617, 0.0111, 0.2928]], "relaxed_in": "r²SCAN", "starting_structure": "a calculated one from the Open Quantum Materials Database"}, "values": {"band_gap_eV": 3.87, "gap_type": "direct, or nearly so", "valence_top_at": "Γ", "conduction_bottom_at": "Γ", "least_direct_gap_eV": 3.87, "numerical_error_eV": 0.25, "quasiparticle_weight_at_valence_top": 0.73, "quasiparticle_weight_at_conduction_bottom": 0.73, "gap_between_the_same_states_in_r²SCAN_eV": 2.77, "gap_between_the_same_states_with_bare_exchange_eV": 15.3}, "measured": ["Measured on ScVO4 (I41/amd): optical gap 3.49 eV (77 K, lowest band of the luminescence excitation spectrum)."], "ground_state": {"method": "r²SCAN", "program": "dft", "energy_above_hull_meV_per_atom": 24, "band_gap_eV": 2.77, "magnetic_order": "none"}, "notes_on_the_results": {"notes": ["Other k-points, in another valley or along a flat band, lie so near an edge in energy that whether the gap is direct is too close to tell. Taken at face value, the valence band is 0.01 eV lower at a point near k = (0, 0, 0.5) than at Γ, and the conduction band is 0.03 eV higher at a point near k = (0, 0, 0.5) than at Γ.", "On 64 k-points, with the screening and the empty bands cut off at 100 eV, G₀W₀'s gap is an unconverged 4.15 eV between the final edge states. Extrapolating the mesh, from 16 and 64 points, changes that by 0.00 eV. The DFT code's own correction for the incomplete basis, taken from two further runs on that finer mesh, one without it and one with it and with the program's own choice of bands and screening cutoff, changes it by −0.28 eV. The numerical error is about ±0.25 eV, mostly from the basis. The basis's share of that error isn't measured for this crystal, but is taken as 40% of the correction, and at least 0.25 eV.", "The compact d levels of V converge very slowly with the basis in GW, so where they form a band edge, the gap rests on the DFT code's correction for that basis, and may be off by a few tenths of an eV. Its accuracy isn't established for V, where the error may be larger.", "As is usual, this G₀W₀ takes only the self-energy's diagonal, and linearises the quasiparticle equation. The weights Z are from the runs without the basis correction.", "The DFT code gives the quasiparticle levels and their correction for the basis, and our own scripts extrapolate them in k-points and interpolate them onto a denser mesh of k-points.", "The remaining notes are on the crystal's structure and ground state.", "The crystal lies 24 meV per atom above another structure of this formula, a measured one (COD 4501809) in space group I4_1/amd."]}, "run_times": {"this_property": ["G₀W₀@r²SCAN quasiparticle energies with their ground state (12 atoms, 16 k-points, 332 bands, 100 eV screening cutoff): 14 s on 4 vCPUs (AMD EPYC).", "G₀W₀@r²SCAN quasiparticle energies with their ground state (12 atoms, 4×4×4 k-mesh, 332 bands, 100 eV screening cutoff): 19 s on 16 vCPUs (AMD EPYC).", "r²SCAN single point with band energies (12 atoms, 75 k-points, bands at 7 k-points): 12 s on 4 vCPUs (Intel Xeon).", "G₀W₀@r²SCAN quasiparticle energies without the basis correction, with their ground state (12 atoms, 4×4×4 k-mesh, 332 bands, 100 eV screening cutoff): 83 s on 4 vCPUs (Intel Xeon).", "G₀W₀@r²SCAN quasiparticle energies with the basis correction, with their ground state (12 atoms, 4×4×4 k-mesh, 262 bands, 100 eV screening cutoff): 2.0 min on 4 vCPUs (Intel Xeon).", "Together these used 20 vCPU-minutes."]}}